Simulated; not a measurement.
{"material": "amorphous SiO₂/largely crystalline HfO₂ with an oxide layer of 50% La and 50% Lu, at 3.6×10¹⁴ cations/cm²", "family": "thinner and thicker dipole layers between amorphous silica and largely crystalline hafnia", "design": {"dopant": "Lu", "codopant": "La", "share": 50, "cations": 4}, "added_cations_1e14_per_cm2": {"La": 1.81, "Lu": 1.81}, "method": "Learned potentials made this structure. NEP89 quenched the two films, and PET-MAD relaxed them, and then, with every mass set to 25 u, melted the middle of the stack at 5000 K, held it at 3200 K for 4.5 ps, cooled it to 1400 K in 9 ps and then to 100 K, and relaxed it. r²SCAN at 500 eV (PAW, Γ point, dipole correction) then relaxed it for up to 12 steps, towards 0.12 eV/Å. Atoms tagged 0 stayed where the potentials put them, and those tagged 2 moved as one body. The undoped stacks' and crystalline oxides' values were calculated beforehand in the DFT code, with the same PAW files. A threshold shift is the vacuum step of a blank, which is the same stack with a layer of HfO₂, less this stack's. The blank's layer has as many cations as this one. What HSE06 adds to the blank is taken from a blank with eight. No cell was tested for whether bonds still join the silica to the hafnia.", "check_against_measurements": "At this dose the method failed its check. With La, Al and Y, mean shifts from the blank were 0.165 V off, where predicting no shift gives 0.166, though the three came out in the measured order. From the stack with no layer, which wasn't the check's zero, they were 0.05 V off. The measured values were interpolated or scaled from other doses, and the other elements and quantities are unchecked at this one. Measured with La alone, in other stacks: −55 mV for each 10¹⁴/cm² (Suarez-Segovia et al., IEEE Electron Device Letters), and −0.35 V from a cap of unknown dose (Sato et al., VLSI Symposium 2008). No measured shift was compared for Lu.", "limits": "There is no silicon channel, gate metal or fixed charge, and the layer was put at the interface by hand. The potentials have no explicit long-range electrostatics. PET-MAD's energies favour large dipoles more than r²SCAN's do, so it probably exaggerates differences between layers. The slab's free faces can set its gap. The melt's height is fixed by an assumed volume for each oxide, which the added thickness mostly repeats.", "note": "This is one small glass. Its step scatters from glass to glass by 0.6 to 1.2 V, depending on the layer, so only the mean of many is a prediction. A state's shares are as the DFT code divides it among the atoms, and another division would give other shares.", "zero_of_the_shifts": "The blank only adds HfO₂ to HfO₂, which should shift nothing, yet its vacuum step lies 0.21 ± 0.05 V from that of the stack with no layer, for an unknown cause. So the zero of these shifts is unsure by about that much, and those from the blank were mostly more negative than the measured ones.", "threshold_shift_of_all_cells_V": {"mean": -0.319, "standard_error": 0.07, "cells": 128, "mean_from_the_stack_with_no_layer": -0.106}, "r2SCAN": {"vacuum_step_hafnia_less_silica_eV": -1.12, "slab_gap_eV": 4.446, "highest_filled_state_shares": {"O": 0.87, "Si": 0.0, "Hf": 0.04, "La": 0.0, "Lu": 0.09}, "lowest_empty_state_shares": {"O": 0.4, "Si": 0.0, "Hf": 0.59, "La": 0.0, "Lu": 0.0}, "threshold_shift_V": -0.069, "largest_force_left_eV_per_angstrom": 0.11, "dopants": {"La": {"effective_coordination_number": 4.58, "oxygen_bond_angstrom": 2.415, "share_of_its_oxygens_on_Si": 0.5, "share_of_its_oxygens_on_Hf": 0.7}, "Lu": {"effective_coordination_number": 6.02, "oxygen_bond_angstrom": 2.228, "share_of_its_oxygens_on_Si": 0.08, "share_of_its_oxygens_on_Hf": 0.92}}, "Si_O_Si_bridges": 43, "oxygens_on_one_Si": 10, "O_O_bonds": 0}, "structure_from_the_learned_potentials": {"cell_angstrom": [10.5, 10.5, 28.0], "elements": "O O Si O O O O O O O Si O O O Si Si O O Si Si O O Si Si O O Si O Si Si O Si Si Si Si Si O Si Si O Si O Si O O O O O Si O O O O O O Si O O O O O O O Si O O Si O O O O O O Hf Hf Hf O O O Hf O O O O O Hf O O O Hf Hf Hf O O O Hf O O O O O Hf O O O O O O O Hf O O O O Hf O Hf O O Hf Hf O O O Hf O O O O O Hf O Hf Hf Hf Hf O Hf O O O Hf O Hf La O O O Lu O Lu O O La", "tags": "1010001011010010111101101000001110001111111110101111000010000010000101112211222121112211111212222121121221212212111112122111222222211112111222211111111111", "positions_angstrom": [[8.603, 8.855, 10.11], [10.096, 2.97, 6.133], [1.806, 9.808, 11.243], [10.276, 7.886, 8.256], [8.275, 9.634, 7.613], [0.673, 5.413, 7.375], [8.465, 5.275, 10.246], [6.567, 9.819, 5.468], [1.153, 6.37, 9.824], [9.193, 2.493, 13.307], [7.968, 6.648, 6.482], [6.574, 7.826, 14.521], [10.433, 0.871, 7.678], [6.603, 4.826, 8.474], [8.022, 8.542, 14.356], [10.237, 1.318, 6.123], [7.87, 4.772, 13.124], [10.006, 4.475, 14.776], [8.16, 1.974, 12.113], [1.671, 5.046, 10.557], [8.426, 7.992, 5.626], [3.36, 2.406, 11.284], [6.406, 4.162, 12.641], [3.906, 7.888, 8.032], [4.447, 7.397, 11.975], [9.047, 0.356, 5.499], [1.273, 0.52, 8.509], [5.052, 3.951, 6.653], [8.095, 9.594, 6.0], [8.754, 8.41, 8.565], [6.07, 4.57, 11.113], [5.268, 8.004, 10.747], [3.104, 2.709, 9.693], [2.573, 0.771, 5.969], [4.541, 2.48, 7.103], [5.128, 10.182, 6.133], [1.367, 0.702, 12.069], [8.648, 3.806, 14.208], [7.826, 9.368, 11.453], [8.352, 8.55, 12.753], [6.859, 5.423, 9.972], [6.227, 9.242, 11.204], [3.007, 1.099, 12.219], [2.66, 4.252, 9.558], [2.454, 5.309, 11.925], [2.347, 10.496, 7.404], [6.686, 2.535, 12.568], [4.578, 6.407, 7.883], [9.396, 3.955, 10.112], [0.322, 4.156, 10.923], [6.341, 6.926, 10.172], [8.65, 2.683, 10.742], [7.896, 7.128, 8.051], [5.435, 1.147, 6.815], [3.135, 2.264, 6.307], [9.962, 4.317, 7.095], [8.156, 0.414, 11.8], [4.354, 2.448, 8.71], [2.32, 7.533, 7.793], [6.473, 6.124, 6.125], [8.878, 5.3, 6.372], [1.109, 0.936, 5.288], [4.227, 8.385, 9.541], [0.96, 6.769, 8.269], [9.624, 3.639, 8.542], [4.681, 8.892, 7.018], [5.628, 5.337, 7.276], [1.82, 1.86, 9.212], [3.78, 10.468, 5.209], [1.64, 8.435, 12.063], [3.273, 1.405, 13.753], [1.191, 9.909, 9.725], [5.67, 5.685, 20.78], [6.924, 2.183, 22.362], [8.503, 0.294, 16.818], [5.662, 2.3, 18.646], [8.393, 5.688, 20.967], [5.67, 2.184, 20.779], [5.632, 0.435, 22.736], [0.292, 6.532, 15.51], [5.631, 7.44, 22.736], [1.711, 5.587, 16.886], [9.804, 1.975, 16.982], [5.362, 4.749, 13.726], [0.378, 3.936, 22.728], [9.509, 7.436, 21.254], [9.633, 5.832, 17.192], [9.673, 7.42, 19.153], [9.763, 3.896, 19.094], [2.79, 7.049, 12.986], [5.615, 6.21, 15.095], [6.927, 9.182, 22.362], [3.424, 10.246, 11.387], [3.145, 2.186, 20.976], [5.673, 9.181, 20.778], [9.507, 3.936, 21.254], [0.378, 0.435, 22.729], [4.458, 5.554, 16.865], [8.394, 9.185, 20.968], [4.385, 4.032, 19.091], [9.7, 9.17, 17.234], [4.257, 7.438, 21.266], [1.405, 8.115, 15.841], [8.074, 7.434, 22.785], [2.819, 3.936, 22.788], [4.402, 7.372, 19.036], [5.631, 3.938, 22.737], [1.636, 0.414, 18.069], [8.072, 3.936, 22.78], [1.669, 9.185, 22.361], [6.867, 4.038, 18.635], [0.377, 7.436, 22.729], [4.245, 9.231, 17.031], [6.933, 7.368, 18.992], [5.762, 5.73, 18.59], [7.226, 1.621, 17.635], [0.446, 2.053, 18.633], [0.42, 5.68, 20.772], [7.173, 9.35, 17.48], [1.671, 5.684, 22.36], [6.926, 5.686, 22.361], [7.644, 3.431, 15.373], [4.831, 0.442, 19.149], [1.463, 5.902, 14.062], [9.508, 0.437, 21.256], [3.142, 9.188, 20.976], [2.818, 0.436, 22.791], [3.143, 5.687, 20.974], [0.417, 2.184, 20.774], [8.074, 0.434, 22.783], [4.258, 0.437, 21.267], [9.746, 0.428, 19.181], [8.32, 7.544, 17.563], [0.567, 9.22, 18.672], [5.518, 9.085, 18.603], [4.259, 3.938, 21.264], [3.863, 7.088, 14.755], [3.116, 3.985, 17.255], [9.025, 7.544, 15.202], [0.419, 9.181, 20.774], [8.39, 2.185, 20.967], [1.671, 2.185, 22.36], [2.817, 7.436, 22.789], [0.559, 5.653, 18.658], [1.439, 3.576, 13.734], [4.359, 2.326, 17.104], [2.188, 2.965, 15.791], [1.643, 7.513, 18.641], [3.07, 7.423, 16.954], [6.913, 6.148, 16.775], [8.435, 3.745, 17.281], [1.712, 3.734, 18.644], [8.155, 10.052, 14.994], [3.147, 0.654, 16.108]]}, "structure_after_r2SCAN": {"cell_angstrom": [10.5, 10.5, 28.0], "elements": "O O Si O O O O O O O Si O O O Si Si O O Si Si O O Si Si O O Si O Si Si O Si Si Si Si Si O Si Si O Si O Si O O O O O Si O O O O O O Si O O O O O O O Si O O Si O O O O O O Hf Hf Hf O O O Hf O O O O O Hf O O O Hf Hf Hf O O O Hf O O O O O Hf O O O O O O O Hf O O O O Hf O Hf O O Hf Hf O O O Hf O O O O O Hf O Hf Hf Hf Hf O Hf O O O Hf O Hf La O O O Lu O Lu O O La", "tags": "1010001011010010111101101000001110001111111110101111000010000010000101112211222121112211111212222121121221212212111112122111222222211112111222211111111111", "positions_angstrom": [[8.543, 8.824, 10.105], [10.096, 2.97, 6.133], [1.692, 9.861, 11.237], [10.276, 7.886, 8.256], [8.275, 9.634, 7.613], [0.673, 5.413, 7.375], [8.398, 5.248, 10.27], [6.567, 9.819, 5.468], [1.123, 6.356, 9.826], [9.007, 2.468, 13.241], [7.968, 6.648, 6.482], [6.219, 7.728, 14.41], [10.433, 0.871, 7.678], [6.603, 4.826, 8.474], [7.66, 8.471, 14.279], [10.237, 1.318, 6.123], [7.641, 4.72, 12.988], [9.722, 4.463, 14.672], [8.016, 1.927, 12.022], [1.619, 5.004, 10.521], [8.426, 7.992, 5.626], [3.352, 2.422, 11.266], [6.194, 4.071, 12.522], [3.906, 7.888, 8.032], [4.265, 7.407, 11.942], [9.047, 0.356, 5.499], [1.273, 0.52, 8.509], [5.052, 3.951, 6.653], [8.095, 9.594, 6.0], [8.754, 8.41, 8.565], [5.911, 4.507, 10.995], [5.169, 7.983, 10.759], [3.098, 2.713, 9.677], [2.573, 0.771, 5.969], [4.541, 2.48, 7.103], [5.128, 10.182, 6.133], [1.291, 0.792, 12.022], [8.39, 3.776, 14.102], [7.71, 9.331, 11.413], [8.13, 8.472, 12.716], [6.795, 5.412, 9.978], [6.114, 9.248, 11.162], [2.952, 1.122, 12.184], [2.613, 4.242, 9.508], [2.394, 5.232, 11.897], [2.347, 10.496, 7.404], [6.519, 2.453, 12.426], [4.578, 6.407, 7.883], [9.323, 3.931, 10.098], [0.262, 4.121, 10.899], [6.273, 6.908, 10.219], [8.57, 2.643, 10.68], [7.896, 7.128, 8.051], [5.435, 1.147, 6.815], [3.135, 2.264, 6.307], [9.962, 4.317, 7.095], [8.087, 0.366, 11.75], [4.354, 2.448, 8.71], [2.32, 7.533, 7.793], [6.473, 6.124, 6.125], [8.878, 5.3, 6.372], [1.109, 0.936, 5.288], [4.183, 8.396, 9.527], [0.96, 6.769, 8.269], [9.624, 3.639, 8.542], [4.681, 8.892, 7.018], [5.628, 5.337, 7.276], [1.822, 1.854, 9.206], [3.78, 10.468, 5.209], [1.467, 8.507, 12.06], [3.206, 1.342, 13.726], [1.115, 9.92, 9.71], [5.121, 5.584, 20.602], [6.376, 2.082, 22.183], [8.075, 0.226, 16.756], [5.172, 2.194, 18.489], [7.844, 5.586, 20.788], [5.122, 2.083, 20.601], [5.084, 0.333, 22.558], [-0.069, 6.502, 15.348], [5.082, 7.339, 22.557], [1.302, 5.514, 16.703], [9.335, 1.924, 16.823], [5.116, 4.64, 13.581], [-0.171, 3.835, 22.549], [8.96, 7.334, 21.076], [9.219, 5.753, 17.032], [9.173, 7.326, 18.993], [9.261, 3.808, 18.935], [2.552, 7.022, 12.896], [5.292, 6.08, 14.963], [6.378, 9.081, 22.183], [3.318, 10.254, 11.36], [2.596, 2.085, 20.797], [5.125, 9.079, 20.6], [8.959, 3.834, 21.075], [-0.17, 0.334, 22.55], [4.046, 5.429, 16.692], [7.846, 9.083, 20.789], [3.859, 3.928, 18.918], [9.271, 9.06, 17.068], [3.708, 7.337, 21.087], [1.055, 8.085, 15.677], [7.526, 7.332, 22.606], [2.271, 3.834, 22.609], [3.901, 7.279, 18.85], [5.083, 3.837, 22.558], [1.139, 0.334, 17.931], [7.524, 3.834, 22.602], [1.121, 9.083, 22.183], [6.356, 3.935, 18.535], [-0.171, 7.334, 22.55], [3.85, 9.136, 16.841], [6.437, 7.261, 18.808], [5.281, 5.618, 18.441], [6.752, 1.576, 17.474], [-0.047, 1.966, 18.468], [-0.128, 5.578, 20.593], [6.751, 9.282, 17.404], [1.122, 5.582, 22.182], [6.378, 5.584, 22.183], [7.313, 3.402, 15.193], [4.33, 0.34, 18.97], [1.05, 5.951, 13.817], [8.959, 0.335, 21.077], [2.594, 9.087, 20.797], [2.27, 0.335, 22.612], [2.595, 5.586, 20.796], [-0.131, 2.082, 20.595], [7.525, 0.333, 22.604], [3.71, 0.335, 21.088], [9.193, 0.336, 18.969], [7.88, 7.447, 17.404], [0.099, 9.127, 18.51], [5.062, 8.991, 18.452], [3.711, 3.837, 21.086], [3.532, 6.973, 14.654], [2.656, 3.889, 17.082], [8.624, 7.456, 15.134], [-0.129, 9.08, 20.595], [7.842, 2.083, 20.789], [1.123, 2.084, 22.181], [2.268, 7.334, 22.61], [0.098, 5.552, 18.486], [1.103, 3.562, 13.56], [3.909, 2.242, 16.933], [1.755, 2.871, 15.607], [1.152, 7.411, 18.463], [2.679, 7.324, 16.81], [6.529, 5.96, 16.644], [7.929, 3.688, 17.167], [1.209, 3.633, 18.436], [7.738, 9.972, 14.92], [2.751, 0.535, 15.94]]}, "run_times": ["melt and quench of 2 cells with the learned potential PET-MAD, 64 runs (154 atoms): 2,233 to 4,545 s each on 4 vCPUs (AMD EPYC, Intel Xeon).", "r²SCAN relaxation, 128 runs (154 atoms): 103 to 852 s each on 16 vCPUs (AMD EPYC, Intel Xeon).", "HSE06 single point, 4 runs (154 atoms): 422 to 694 s each on 16 vCPUs (AMD EPYC)."]}